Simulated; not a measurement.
{"formula": "Ca4MnN4", "space_group": "P-1", "property": "refractive index and optical absorption", "method": {"name": "r²SCAN by independent particles, moved to HSE06's gap, without excitons, local fields, phonons or spin–orbit coupling", "program": "dft", "known_error": "We have no test on magnets, and in our tests on 54 other crystals with direct gaps over 1.2 eV, it missed the refractive index measured below the gap by 3% on average."}, "notes": ["HSE06 can hold up moments and open a false gap in a compound that is really a metal, as many with one d electron or a mixed valence are.", "The onsets share the error of HSE06's gap. In our tests on 44 magnetic insulators of 3d metals, HSE06 missed the measured gap, mostly an edge of absorption, by 0.7 eV on average, and was usually too wide.", "The remaining notes are on the crystal's structure and ground state.", "r²SCAN can choose the wrong magnetic order, or give one to a crystal that really has none."], "caution": "Some of these results are doubtful; see the notes after them.", "values": {"refractive_index_at_long_wavelengths": 2.65, "electronic_permittivity": 7.02, "refractive_index_at_589_nm": 3.01, "refractive_index_at_589_nm_by_polarisation": {"at 54° from b": 2.64, "at 34° from c": 3.1, "at 56° from b": 3.31}, "birefringence_at_long_wavelengths": 0.272, "birefringence_at_589_nm": 0.672, "abbe_number": null, "onset_of_direct_absorption_at_1_per_μm_eV": 1.43, "onset_above_band_gap_eV": 0.06, "onset_of_direct_absorption_at_10_per_μm_eV": 2.06, "direct_absorption_at_589_nm_per_μm": 16, "efficiency_of_an_ideal_solar_cell_0.5_μm_thick_by_direct_absorption_percent": 31.7}, "structure": {"cell": {"a": 5.951, "b": 5.924, "c": 8.658, "alpha": 71.28, "beta": 78.81, "gamma": 68.78}, "sites": [["Ca", "2i", 0.2118, 0.434, 0.3351], ["Ca", "2i", 0.2311, 0.9564, 0.118], ["Ca", "2i", 0.2716, 0.5142, 0.9299], ["Ca", "2i", 0.2739, 0.7845, 0.5233], ["Mn", "2i", 0.2769, 0.1519, 0.7471], ["N", "2i", 0.0261, 0.2943, 0.8886], ["N", "2i", 0.0795, 0.1738, 0.5931], ["N", "2i", 0.4728, 0.3612, 0.6968], ["N", "2i", 0.4937, 0.8361, 0.8472]], "relaxed_in": "r²SCAN", "starting_structure": "a calculated one from the Materials Project"}, "ground_state": {"method": "r²SCAN", "program": "dft", "energy_above_hull_meV_per_atom": 73, "magnetic_order": "antiferromagnetic"}, "notes_on_the_results": {"notes": ["Every transition is moved up by 1.03 eV, which makes the least direct gap 1.38 eV, as in HSE06. That is also its band gap, to within 0.02 eV.", "The transition across r²SCAN's least direct gap is forbidden or nearly so: its Kane energy 2|p|²/m is under 0.01 eV. No transition at that point up to 3.0 eV higher has a mean Kane energy of 1 eV.", "The polarisations' onsets lie close together: their spread, from where one reaches 1 per μm to where all do, is 0.08 eV.", "Up to 8 eV, the mean ε₂, smoothed by 0.1 eV, has peaks of 3.6 at 2.5 eV, 6.7 at 4.8 eV and 6.3 at 6.1 eV.", "Light of 589 nm lies above the direct gap, so the index there is the real part of a complex one, which we haven't tested and which can change fast with the wavelength. The mean index doesn't rise from 656 nm to 486, where it is 2.87 and 2.54, so it has no Abbe number.", "Sunlight (AM1.5G) offers 34.0 mA/cm² above the band gap of 1.37 eV, of which a film 500 nm thick on a mirror, with no reflection at its front, absorbs 32.2. With only the radiative loss of a perfect absorber with that gap, a film's efficiency would be 31.7%. That is as uncertain as the absorption near the edge.", "The shift exceeds the gap that it corrects, so the strength of the absorption near the edge is uncertain. Where that absorption is strong, the index is uncertain too, even at long wavelengths. In a magnet one shift for all transitions is crude, and those within an ion's own shell, which colour many such crystals, are missing.", "The remaining notes are on the crystal's structure and ground state.", "Another structure of this formula, one from the Materials Project in space group Pnma, lies 7 meV per atom below the crystal.", "Without a U, the gap in r²SCAN of a compound with moments on an open d shell can be several times too narrow."]}, "run_times": {"this_property": ["HSE06 single point with band energies (36 atoms, 16 k-points, bands at 5 k-points, spin-polarised): 59 s on 32 vCPUs (AMD EPYC).", "r²SCAN single point with independent-particle optics (36 atoms, 200 k-points, 362 bands, k·p interpolation between the k-points, spin-polarised): 10 min on 16 vCPUs (AMD EPYC).", "r²SCAN single point with independent-particle optics (36 atoms, 200 k-points, 1 k-point for the optics, 142 empty bands, spin-polarised): 24 min on 16 vCPUs (AMD EPYC).", "Together these used 9.5 vCPU-hours."]}}